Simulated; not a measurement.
{"material": "amorphous Ta₆₄Zr₂₀Ti₁₆ oxide", "family": "amorphous high-κ oxides", "design": {"base": "Ta", "second": "Zr", "second_percent": 20, "third": "Ti", "third_percent": 16, "fourth": null, "fourth_percent": 0, "nitrogen": 0}, "nominal_atomic_percent": {"O": 69.88, "Ta": 19.28, "Ti": 4.82, "Zr": 6.02}, "method": "One cell of this glass, which learned potentials quenched from the melt and DFT then relaxed. One cell's values scatter about the glass's. Springs kept the hot anions from pairing. So fast a quench leaves more disorder than a real glass has, and the composition may really crystallise or unmix. VASP then calculated the cells in r²SCAN+rVV10 at one k-point, without spin. A cell counts as relaxed if no force is over 0.15 eV/Å. A learned potential proposes how the ions follow a strain or a field, and directions in which it slides are pinned. That can leave one cell's modulus a fifth too high. The moduli are Voigt's averages, an upper bound. Neighbours are counted within 1.32 times the cation's usual distance to its three nearest anions, and their means are over the cations. The mean bond length averages each kind of bond's median. The formation energy is from the elements' crystals and molecules, whose runs had their own cutoff and k-meshes, with no correction. The electrons' responses are plain r²SCAN's. The spectrum is of independent electrons on a finer mesh, with the empty bands raised by HSE06's shift. Tauc's line is fitted where α is 30,000 to 200,000 per cm, and no gap is given where it ends well below the cells' lowest transitions. The index is at 633 nm, from ε∞ in a finite field, with that spectrum's dispersion.", "check_against_measurements": {"summary": "Against measurements on dense films and bulk glasses of oxides and oxynitrides, this method's mean error, and its root-mean-square error in a change, were: density 1% low and 5% (45 cases); Young's modulus 18% low and 21% (29 cases); index 1% high and 3% (34 cases); dielectric constant κ 3% low and 37% (76 cases); Tauc gap 13% low and 23% (31 cases, and 1 with no value). Over amorphous materials of all sorts, they were 1% high and 2% for 50 bond lengths, and 1% high and 13% for 53 coordination numbers. No formation energy or thermal conductivity was compared.", "properties": {"density": {"bar": "met", "least_change_taken_as_resolved": "12%"}, "Young's modulus": {"bar": "missed, with an error in a change of 21% (23% among films), against a bar of 11% and 64% for predicting no change", "least_change_taken_as_resolved": "26%"}, "refractive index": {"bar": "missed, with an error in a change of 4.1% among films, against a bar of 3.5% and 19% for predicting no change", "least_change_taken_as_resolved": "7%"}, "dielectric constant κ": {"bar": "missed, with an error in a change of 37% (45% among films), against a bar of 15% and 90% for predicting no change", "least_change_taken_as_resolved": "57%"}, "Tauc gap": {"bar": "missed, with an error in a change of 23%, against a bar of 9% and 39% for predicting no change", "least_change_taken_as_resolved": "26%"}, "mean bond length": {"bar": "missed, with an error in a change of 2.7% among films, against a bar of 2% and 22% for predicting no change", "least_change_taken_as_resolved": "4%"}, "mean coordination number": {"bar": "missed, with an error in a change of 13% (15% among films), against a bar of 10% and 69% for predicting no change", "least_change_taken_as_resolved": "17%"}}}, "atoms_in_the_cell": {"O": 72, "Ta": 20, "Ti": 5, "Zr": 6}, "density_g_per_cm3": 6.747, "youngs_modulus_gpa": 104.533, "mean_coordination": 5.871, "mean_bond_length_angstrom": 1.993, "formation_energy_ev_per_atom": -3.185, "static_dielectric_constant": 19.524, "refractive_index": 2.153, "tauc_gap_ev": 4.673, "bulk_modulus_gpa": 88.732, "shear_modulus_gpa": 40.092, "electronic_dielectric_constant": 4.446, "hse06_gap_between_levels_at_gamma_ev": 4.569, "failures": [], "structure_from_the_learned_potential": {"cubic_cell_side_angstrom": 11.139, "positions_angstrom": {"O": [[3.187, 0.718, 6.741], [10.797, 9.369, 9.589], [6.89, 2.321, 8.616], [1.642, 2.519, 5.226], [4.759, 6.047, 2.973], [4.865, 6.242, 5.696], [2.13, 2.505, 2.684], [0.135, 5.091, 7.877], [10.713, 1.669, 3.369], [1.437, 9.816, 6.208], [8.853, 4.736, 7.48], [3.804, 9.541, 4.528], [8.423, 0.08, 5.987], [6.007, 0.862, 6.489], [4.05, 2.915, 8.942], [4.136, 4.067, 4.474], [1.635, 11.119, 4.088], [4.402, 6.246, 0.059], [5.701, 3.78, 10.821], [7.178, 10.286, 8.303], [7.866, 1.746, 3.701], [1.75, 0.163, 1.429], [9.2, 7.882, 4.195], [5.078, 8.556, 1.424], [4.629, 1.502, 1.39], [0.903, 2.473, 11.136], [5.916, 5.073, 8.226], [9.214, 3.121, 0.677], [6.913, 9.374, 4.881], [6.131, 7.995, 9.171], [3.081, 3.727, 0.452], [2.365, 7.252, 5.368], [9.715, 10.712, 4.078], [10.435, 6.736, 2.061], [7.0, 1.915, 0.629], [1.458, 5.04, 4.163], [9.229, 8.915, 6.81], [1.746, 10.933, 8.937], [1.351, 2.319, 7.938], [8.619, 2.337, 6.701], [6.32, 3.531, 2.645], [9.337, 7.051, 9.26], [9.473, 0.6, 9.71], [2.582, 8.046, 2.65], [7.362, 5.933, 3.943], [10.851, 1.084, 6.311], [1.552, 8.411, 0.069], [10.269, 3.356, 5.047], [4.958, 8.974, 7.092], [7.923, 5.407, 1.495], [8.114, 9.294, 10.714], [10.153, 0.56, 0.929], [2.136, 5.091, 9.734], [0.253, 4.155, 1.994], [8.07, 4.607, 9.998], [3.807, 6.399, 8.356], [5.261, 0.735, 3.904], [6.568, 3.919, 5.718], [0.538, 8.929, 3.396], [10.932, 5.165, 10.664], [5.807, 10.556, 10.746], [2.499, 4.788, 6.803], [3.264, 1.19, 10.506], [4.748, 0.427, 8.705], [3.57, 9.095, 9.562], [1.966, 6.175, 1.297], [10.638, 9.309, 1.225], [7.7, 8.146, 1.86], [10.078, 3.072, 9.091], [1.4, 7.689, 8.274], [6.95, 10.801, 2.039], [7.211, 7.11, 7.04]], "Ta": [[1.639, 9.117, 9.45], [1.381, 4.503, 0.498], [2.067, 8.978, 4.684], [5.368, 7.05, 7.338], [1.526, 0.718, 5.807], [6.274, 1.41, 2.537], [10.252, 2.075, 10.729], [9.295, 1.434, 4.851], [2.997, 5.406, 5.169], [5.921, 4.718, 4.071], [7.449, 3.911, 0.526], [9.742, 5.269, 9.235], [7.197, 3.863, 7.5], [0.795, 7.838, 1.758], [9.728, 10.179, 10.835], [0.721, 3.303, 3.647], [2.857, 1.391, 8.554], [3.979, 7.062, 1.661], [5.254, 9.75, 9.065], [8.59, 6.852, 2.754]], "Ti": [[7.452, 0.804, 7.425], [1.84, 5.915, 8.161], [6.635, 9.439, 0.968], [2.696, 1.647, 1.135], [8.726, 9.402, 5.151]], "Zr": [[4.253, 4.823, 9.759], [8.124, 8.364, 8.328], [5.365, 10.431, 5.373], [5.31, 1.67, 10.443], [0.114, 10.928, 2.599], [10.706, 3.113, 7.087]]}}, "structure_relaxed_by_dft": {"cubic_cell_side_angstrom": 11.1, "positions_angstrom": {"O": [[3.315, 0.717, 6.591], [10.771, 9.352, 9.558], [6.914, 2.256, 8.695], [1.761, 2.481, 4.871], [4.852, 6.071, 2.952], [4.864, 6.138, 5.664], [1.981, 2.991, 2.237], [0.118, 5.077, 7.901], [10.682, 1.673, 3.336], [1.477, 9.852, 6.171], [8.815, 4.742, 7.485], [3.838, 9.505, 4.494], [8.58, 0.074, 6.085], [6.159, 0.939, 6.49], [4.089, 2.887, 8.812], [4.057, 4.079, 4.363], [1.659, 11.04, 4.016], [4.422, 6.22, 0.06], [5.687, 3.727, 10.774], [7.162, 10.175, 8.276], [7.803, 1.742, 3.769], [1.733, 0.282, 1.448], [9.135, 7.883, 4.199], [5.011, 8.587, 1.395], [4.586, 1.503, 1.413], [0.874, 2.446, 11.002], [5.898, 5.068, 8.208], [9.146, 3.082, 0.681], [6.862, 9.495, 4.991], [6.11, 7.891, 9.138], [3.158, 3.687, 0.253], [2.398, 7.233, 5.387], [9.641, 10.681, 4.04], [10.381, 6.724, 2.072], [6.962, 1.878, 0.685], [1.346, 5.095, 4.173], [9.235, 8.821, 6.803], [1.805, 10.893, 8.85], [1.431, 2.269, 7.717], [8.632, 2.35, 6.72], [6.296, 3.529, 2.667], [9.329, 7.013, 9.322], [9.36, 0.57, 9.659], [2.581, 7.987, 2.671], [7.398, 5.84, 3.979], [10.894, 1.173, 6.198], [1.558, 8.333, 0.061], [10.216, 3.401, 5.017], [4.91, 8.917, 7.105], [7.876, 5.424, 1.471], [8.056, 9.224, 10.714], [10.11, 0.541, 0.91], [2.075, 5.118, 9.761], [11.053, 4.238, 2.0], [8.012, 4.534, 9.946], [3.763, 6.341, 8.312], [5.166, 0.813, 3.977], [6.519, 3.873, 5.773], [0.526, 8.874, 3.392], [10.901, 5.052, 10.7], [5.81, 10.542, 10.723], [2.434, 4.718, 6.785], [3.286, 1.188, 10.422], [4.747, 0.358, 8.626], [3.572, 9.03, 9.586], [1.973, 6.078, 1.348], [10.621, 9.267, 1.215], [7.63, 8.128, 1.911], [10.039, 3.033, 9.038], [1.387, 7.68, 8.215], [6.892, 10.777, 2.126], [7.188, 7.074, 6.978]], "Ta": [[1.643, 9.084, 9.405], [1.386, 4.369, 0.614], [2.09, 8.961, 4.658], [5.351, 6.987, 7.314], [1.604, 0.798, 5.702], [6.206, 1.435, 2.598], [10.171, 2.039, 10.68], [9.286, 1.429, 4.839], [2.931, 5.373, 5.161], [5.892, 4.71, 4.153], [7.389, 3.882, 0.572], [9.717, 5.22, 9.279], [7.183, 3.82, 7.565], [0.806, 7.774, 1.76], [9.669, 10.115, 10.811], [0.558, 3.424, 3.576], [2.941, 1.366, 8.436], [3.991, 7.035, 1.663], [5.265, 9.654, 9.073], [8.552, 6.816, 2.766]], "Ti": [[7.549, 0.765, 7.49], [1.834, 5.896, 8.164], [6.599, 9.424, 1.034], [2.726, 1.697, 1.042], [8.677, 9.385, 5.17]], "Zr": [[4.194, 4.775, 9.763], [8.128, 8.268, 8.303], [5.257, 10.501, 5.487], [5.348, 1.631, 10.391], [0.103, 10.871, 2.595], [10.658, 3.146, 7.077]]}}, "run_times": ["melt and quench on the learned potential PET-MAD-S 1.6 (with VASP's single points, to correct its pressure), 6 runs (96 to 103 atoms): 7,077 to 8,104 s each on 4 vCPUs (AMD EPYC).", "r²SCAN+rVV10 relaxation in VASP, 6 runs (96 to 103 atoms): 418 to 3,386 s each on 16 vCPUs (AMD EPYC, Intel Xeon).", "r²SCAN response to a field in VASP, 4 runs (96 to 103 atoms): 2,239 to 3,453 s each on 16 vCPUs (AMD EPYC).", "r²SCAN+rVV10 force constants in VASP, 4 runs (96 to 103 atoms): 568 to 717 s each on 16 vCPUs (AMD EPYC, Intel Xeon).", "r²SCAN+rVV10 elastic constants in VASP, 6 runs (96 to 103 atoms): 928 to 1,637 s each on 16 vCPUs (AMD EPYC, Intel Xeon).", "HSE06 levels in VASP, 4 runs (96 to 103 atoms): 240 to 341 s each on 16 vCPUs (AMD EPYC, Intel Xeon).", "r²SCAN optical spectrum in VASP, 4 runs (96 to 103 atoms): 581 to 1,073 s each on 16 vCPUs (AMD EPYC, Intel Xeon)."]}